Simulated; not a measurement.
{"formula": "TiO2", "space_group": "I4_1/amd", "property": "the electronic and static permittivities, Born charges and optical vibrations at Γ", "method": {"name": "the dielectric response, starting from the crystal as relaxed in LDA", "program": "our DFT code", "run_in": "LDA", "as_run": ["Our DFT code calculated the response to a field and the vibrations at Γ by perturbation theory in LDA, for the relaxed crystal. The k-mesh may be coarse for the vibrations. It wasn't refined further, since a small error in their forces would change the static permittivity by under 4%."], "by_quantity": ["birefringence: LDA, of the electrons alone, at long wavelengths; in size", "refractive index: LDA, of the electrons alone, at long wavelengths"], "in_general": "Perturbation theory gives the electronic permittivity and, except in most magnets, the Born charges. Where it can't take the ground state's functional, another stands in. Harmonic vibrations give the ions' part. Against measurements, r²SCAN's electronic permittivity was typically 5% off (HSE06's 2%), at worst 31% high or 66% low, and the top frequency 3%. Across 120 crystals, r²SCAN's static permittivity was typically 4% off below 20, and 21% above. Our DFT code gives the electrons' response and force constants. A repeat uses VASP. Our own scripts take slopes where runs give only forces or Berry phases, impose symmetry and sum rules, find the modes, and apply Gonze and Lee's formulas."}, "notes": ["Our DFT code calculated the response to a field and the vibrations at Γ by perturbation theory in LDA, for the relaxed crystal. The k-mesh may be coarse for the vibrations. It wasn't refined further, since a small error in their forces would change the static permittivity by under 4%."], "values": {"electronic_permittivity": 6.67, "static_permittivity": 44.8, "refractive_index": 2.583, "birefringence": 0.117, "lowest_optical_vibration_at_Γ_in_cm⁻¹": 149, "highest_vibration_at_Γ_without_the_longitudinal_shift_in_cm⁻¹": 637, "highest_vibration_at_Γ_with_the_longitudinal_shift_in_cm⁻¹": 864}, "structure": {"origin_choice": 2, "cell": {"a": 3.74, "c": 9.455}, "sites": [["Ti", "4a", 0, 0.75, 0.125], ["O", "8e", 0, 0.25, 0.083]], "relaxed_in": "LDA", "starting_structure": "a measured one from the Crystallography Open Database"}, "notes_on_the_results": {"notes": ["Electronic permittivity ε∞, with the ions held: 6.87 in the plane of a and b and 6.27 along c, with a mean of 6.67. Well below the gap and above the vibrations, the mean gives a refractive index of 2.583, and the birefringence is 0.117, with the lower index for a field along c.", "Born charges in e, as means over directions: Ti +6.28, O −3.14 (principal values −5.43, −2.86 and −1.13).", "Static permittivity, with the ions free and the cell held: 53.5 in the plane of a and b and 27.5 along c, with a mean of 44.8. Of the 38.2 that the ions add to the mean, 23.7 comes from the vibration at 240 cm⁻¹ (kinetic energy 64% O and 36% Ti), 7.41 from that at 441 cm⁻¹ (96% O) and 7.06 from that at 346 cm⁻¹ (60% O and 40% Ti). The polar vibrations' mean frequency, weighted by what each adds and taken over inverse squares, is 274 cm⁻¹.", "Optical vibrations at Γ, without the longitudinal shift, in cm⁻¹: 149 (×2), 165 (×2), 240* (×2), 346*, 384, 441* (×2), 503, 528, 551, 637 (×2). Those marked * are infrared-active. The lowest one's kinetic energy is 95% Ti, and the highest one's 99% O. With the field that a long polar wave brings, the highest frequency in any direction is 864 cm⁻¹, and that vibration's kinetic energy is 72% O and 28% Ti."]}, "run_times": {"this_calculation": ["Our DFT code, LDA DFPT Γ-point phonons, permittivity and Born charges with their ground state (6 atoms, 200 k-points, further k-points of its own for the field's response): 11 s on 4 vCPUs (AMD EPYC)."]}}